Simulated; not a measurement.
{"formula": "CsKMnI4", "space_group": "P2_1/m", "property": "refractive index and optical absorption", "method": {"name": "r²SCAN+U+rVV10 by independent particles, moved to HSE06's gap, without excitons, local fields, phonons or spin–orbit coupling", "program": "dft", "known_error": "We have no test on magnets, and in our tests on 54 other crystals with direct gaps over 1.2 eV, it missed the refractive index measured below the gap by 3% on average."}, "notes": ["In a magnet one shift for all transitions is crude, and those within an ion's own shell, which colour many such crystals, are missing. If p, d or f levels of I form a band edge, spin–orbit coupling mixes them, which can brighten a weak or forbidden transition, though not one that parity forbids, and can shrink the spread between polarisations.", "Spin–orbit coupling, which is left out, narrows the band gap by an estimated 0.19 eV, and may move the onsets by as much.", "The onsets share the error of HSE06's gap. We have no test on such salts of divalent manganese, and in our tests on ten ionic halides without moments, to which it gave 4 to 6 eV, HSE06 was 1.1 to 2.6 eV narrower than the measured band gap.", "The remaining notes are on the crystal's structure and ground state.", "In our tests on five chlorides and bromides, the gap in r²SCAN with a U was up to 1.5 eV too narrow.", "With spin–orbit coupling a gap in r²SCAN+U+rVV10 is usually too narrow, so it needn't be nearer the real one than the gap without.", "r²SCAN+U+rVV10 can choose the wrong magnetic order, or give one to a crystal that really has none."], "caution": "The crystal's structure or ground state is in some doubt; see the notes after the results.", "values": {"refractive_index_at_long_wavelengths": 1.83, "electronic_permittivity": 3.35, "refractive_index_at_589_nm": 1.88, "refractive_index_at_589_nm_by_polarisation": {"nearly perpendicular to the bc plane": 1.87, "at 8° from b": 1.87, "along c": 1.89}, "birefringence_at_long_wavelengths": 0.015, "birefringence_at_589_nm": 0.015, "abbe_number": 24, "onset_of_direct_absorption_at_1_per_μm_eV": 4.53, "onset_above_band_gap_eV": 0.06, "onset_of_direct_absorption_at_10_per_μm_eV": 4.97, "direct_absorption_at_589_nm_per_μm": 0, "efficiency_of_an_ideal_solar_cell_0.5_μm_thick_by_direct_absorption_percent": 0.0}, "structure": {"cell": {"a": 7.731, "b": 8.147, "c": 10.423, "beta": 109.5}, "sites": [["Cs", "2e", 0.2424, 0.25, 0.4327], ["K", "2e", 0.2784, 0.25, 0.9488], ["Mn", "2e", 0.7095, 0.25, 0.809], ["I", "2e", 0.8989, 0.25, 0.6325], ["I", "2e", 0.9136, 0.25, 0.075], ["I", "4f", 0.4756, 0.5087, 0.7577]], "relaxed_in": "r²SCAN+U+rVV10 (U = 1.7 eV on Mn)", "starting_structure": "a calculated one from the Alexandria database"}, "ground_state": {"method": "r²SCAN+U+rVV10", "program": "dft", "energy_above_hull_meV_per_atom": 20, "magnetic_order": "antiferromagnetic"}, "notes_on_the_results": {"notes": ["Every transition is moved up by 0.62 eV, which makes the least direct gap 4.47 eV, as in HSE06. That is also its band gap.", "The transition across r²SCAN+U+rVV10's least direct gap is weak: its Kane energy 2|p|²/m is 0.27 eV, as a mean over polarisations. The first transition at that point whose mean Kane energy is 1 eV or more lies 0.20 eV higher.", "Some polarisation reaches 1 per μm at 4.47 eV, and at 4.69 eV all of them do, a spread of 0.23 eV. The first polarisation lies along b and the last along c, 89° apart.", "Up to 11 eV, the mean ε₂, smoothed by 0.1 eV, has peaks of 2.6 at 5.2 eV and 6.2 at 7.4 eV.", "The remaining notes are on the crystal's structure and ground state.", "The ground state's band edges weren't searched for again with spin–orbit coupling, so its gap with that may be too wide."]}, "run_times": {"this_property": ["HSE06 single point with band energies (28 atoms, 5 k-points, bands at 8 k-points, spin-polarised): 2.4 min on 32 vCPUs (Intel Xeon).", "r²SCAN+U+rVV10 single point with independent-particle optics (28 atoms, 36 k-points, 424 bands, k·p interpolation between the k-points, spin-polarised): 11 min on 16 vCPUs (Intel Xeon).", "r²SCAN+U+rVV10 single point with independent-particle optics (28 atoms, 36 k-points, 1 k-point for the optics, 110 empty bands, spin-polarised): 5.0 min on 16 vCPUs (Intel Xeon).", "Together these used 5.5 vCPU-hours."]}}